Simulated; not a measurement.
{"material": "amorphous Si₆₅Ge₂₆P₉ oxide", "family": "silicate glasses and oxynitrides", "design": {"base": "Si", "second": "Ge", "second_percent": 26, "third": "P", "third_percent": 9, "fourth": null, "fourth_percent": 0, "nitrogen": 0}, "nominal_atomic_percent": {"Ge": 8.54, "O": 67.16, "P": 2.96, "Si": 21.35}, "method": "One cell of this glass, which learned potentials quenched from the melt and DFT then relaxed. One cell's values scatter about the glass's. Springs kept the hot anions from pairing. So fast a quench leaves more disorder than a real glass has, and the composition may really crystallise or unmix. VASP then calculated the cells in r²SCAN+rVV10 at one k-point, without spin. A cell counts as relaxed if no force is over 0.15 eV/Å. A learned potential proposes how the ions follow a strain or a field, and directions in which it slides are pinned. That can leave one cell's modulus a fifth too high. The moduli are Voigt's averages, an upper bound. Neighbours are counted within 1.32 times the cation's usual distance to its three nearest anions, and their means are over the cations. The mean bond length averages each kind of bond's median. The formation energy is from the elements' crystals and molecules, whose runs had their own cutoff and k-meshes, with no correction. The electrons' responses are plain r²SCAN's. The spectrum is of independent electrons on a finer mesh, with the empty bands raised by HSE06's shift. Tauc's line is fitted where α is 30,000 to 100,000 per cm, and no gap is given where it ends well below the cells' lowest transitions. The index is at 633 nm, from ε∞ in a finite field, with that spectrum's dispersion.", "check_against_measurements": {"summary": "Against measurements on dense films and bulk glasses of oxides and oxynitrides, this method's mean error, and its root-mean-square error in a change, were: density 1% low and 5% (45 cases); Young's modulus 18% low and 21% (29 cases); index 1% high and 3% (34 cases); dielectric constant κ 3% low and 37% (76 cases); Tauc gap 13% low and 23% (31 cases, and 1 with no value). Over amorphous materials of all sorts, they were 1% high and 2% for 50 bond lengths, and 1% high and 13% for 53 coordination numbers. No formation energy or thermal conductivity was compared.", "properties": {"density": {"bar": "met", "least_change_taken_as_resolved": "12%"}, "Young's modulus": {"bar": "missed, with an error in a change of 21% (23% among films), against a bar of 11% and 64% for predicting no change", "least_change_taken_as_resolved": "26%"}, "refractive index": {"bar": "missed, with an error in a change of 4.1% among films, against a bar of 3.5% and 19% for predicting no change", "least_change_taken_as_resolved": "7%"}, "dielectric constant κ": {"bar": "missed, with an error in a change of 37% (45% among films), against a bar of 15% and 90% for predicting no change", "least_change_taken_as_resolved": "57%"}, "Tauc gap": {"bar": "missed, with an error in a change of 23%, against a bar of 9% and 39% for predicting no change", "least_change_taken_as_resolved": "26%"}, "mean bond length": {"bar": "missed, with an error in a change of 2.7% among films, against a bar of 2% and 22% for predicting no change", "least_change_taken_as_resolved": "4%"}, "mean coordination number": {"bar": "missed, with an error in a change of 13% (15% among films), against a bar of 10% and 69% for predicting no change", "least_change_taken_as_resolved": "17%"}}}, "atoms_in_the_cell": {"Ge": 9, "O": 67, "P": 2, "Si": 22}, "density_g_per_cm3": 2.689, "youngs_modulus_gpa": 62.496, "mean_coordination": 4.061, "mean_bond_length_angstrom": 1.653, "formation_energy_ev_per_atom": -2.563, "bulk_modulus_gpa": 35.845, "shear_modulus_gpa": 25.837, "failures": [], "structure_from_the_learned_potential": {"cubic_cell_side_angstrom": 11.459, "positions_angstrom": {"Ge": [[3.954, 1.653, 10.982], [1.061, 8.373, 8.844], [8.26, 10.194, 11.146], [10.318, 11.396, 9.592], [1.435, 6.028, 5.157], [2.883, 0.816, 3.752], [9.727, 7.263, 8.299], [10.557, 3.044, 10.186], [10.402, 4.135, 7.505]], "O": [[0.615, 0.412, 9.822], [10.823, 3.268, 5.974], [3.307, 2.441, 3.342], [10.174, 10.175, 11.202], [0.975, 8.097, 7.142], [9.088, 10.999, 6.001], [2.658, 6.864, 0.779], [11.452, 10.524, 2.056], [4.28, 4.82, 3.086], [4.413, 10.3, 7.004], [2.037, 9.776, 9.17], [11.163, 5.854, 5.115], [2.405, 5.942, 6.665], [4.904, 0.787, 0.702], [1.199, 0.501, 4.027], [1.539, 7.694, 4.624], [8.458, 6.741, 9.37], [2.087, 4.631, 4.411], [9.332, 4.282, 10.019], [1.835, 4.039, 1.937], [10.697, 10.648, 8.01], [5.722, 10.517, 2.525], [5.19, 2.788, 10.496], [7.485, 8.606, 2.772], [5.112, 9.683, 9.339], [9.756, 1.504, 10.234], [6.075, 4.174, 1.307], [10.147, 0.639, 3.655], [4.232, 5.044, 11.177], [10.4, 5.768, 2.55], [9.27, 8.513, 7.143], [4.826, 6.498, 6.151], [6.791, 5.942, 3.259], [3.322, 0.573, 9.778], [4.77, 7.528, 10.598], [2.495, 2.263, 0.215], [6.937, 9.045, 11.132], [11.129, 9.563, 5.547], [4.4, 9.709, 0.448], [10.628, 5.862, 7.746], [1.783, 7.139, 9.842], [2.194, 0.309, 7.506], [3.623, 7.86, 7.801], [8.473, 1.916, 5.098], [0.96, 8.81, 0.303], [6.119, 8.272, 7.396], [0.115, 3.477, 0.049], [3.227, 11.167, 2.438], [10.84, 8.173, 9.353], [11.384, 3.274, 8.665], [6.513, 7.869, 5.02], [3.688, 0.604, 5.273], [5.144, 6.696, 1.526], [2.284, 9.911, 5.623], [7.765, 11.086, 3.863], [0.458, 1.675, 1.855], [0.073, 6.337, 0.287], [8.938, 7.021, 4.267], [8.511, 10.854, 9.576], [8.858, 6.091, 0.422], [10.139, 8.213, 1.454], [4.174, 5.404, 8.386], [7.341, 6.142, 6.713], [8.713, 3.739, 7.069], [6.846, 4.95, 10.438], [9.071, 4.38, 4.383], [8.118, 10.783, 1.319]], "P": [[3.75, 6.323, 7.35], [6.31, 7.105, 6.37]], "Si": [[9.211, 3.27, 5.561], [1.349, 7.258, 11.401], [5.34, 9.016, 10.784], [11.079, 9.441, 0.942], [0.072, 0.472, 2.87], [5.604, 5.361, 2.327], [4.776, 9.044, 7.913], [5.62, 4.199, 11.175], [1.987, 11.408, 9.089], [4.539, 10.909, 1.529], [1.107, 8.843, 5.707], [8.362, 5.505, 10.429], [10.022, 9.906, 6.715], [10.202, 6.586, 1.177], [4.151, 6.552, 0.257], [7.441, 7.341, 3.775], [8.902, 0.422, 4.66], [2.893, 3.993, 3.172], [9.909, 5.735, 4.093], [1.233, 2.841, 1.016], [7.289, 10.211, 2.616], [3.122, 11.048, 6.391]]}}, "structure_relaxed_by_dft": {"cubic_cell_side_angstrom": 11.41, "positions_angstrom": {"Ge": [[3.964, 1.535, 10.908], [0.92, 8.28, 8.692], [8.187, 10.121, 11.096], [10.246, 11.358, 9.589], [1.477, 6.04, 5.073], [2.84, 0.81, 3.724], [9.408, 7.222, 8.13], [10.495, 3.051, 10.128], [10.245, 4.126, 7.419]], "O": [[0.599, 0.391, 9.836], [10.672, 3.217, 5.904], [3.286, 2.422, 3.295], [10.092, 10.107, 11.151], [1.05, 7.906, 6.991], [9.128, 11.129, 5.972], [2.613, 6.801, 0.699], [0.002, 10.502, 2.016], [4.228, 4.829, 3.169], [4.403, 10.348, 7.032], [1.931, 9.686, 8.999], [11.145, 5.835, 5.162], [2.801, 6.021, 6.288], [4.902, 0.609, 0.638], [1.151, 0.522, 4.005], [1.483, 7.692, 4.464], [8.392, 6.796, 9.513], [1.937, 4.56, 4.332], [9.27, 4.294, 10.028], [1.891, 4.041, 1.843], [10.655, 10.675, 7.991], [5.644, 10.444, 2.593], [5.225, 2.684, 10.503], [7.395, 8.533, 2.757], [5.042, 9.666, 9.397], [9.692, 1.512, 10.253], [6.016, 4.101, 1.391], [10.049, 0.696, 3.548], [4.189, 4.917, 11.165], [10.515, 5.756, 2.563], [9.15, 8.627, 7.049], [5.276, 6.327, 6.474], [6.716, 5.926, 3.322], [3.293, 0.489, 9.696], [4.759, 7.404, 10.513], [2.539, 2.144, 0.246], [6.891, 8.937, 11.116], [11.119, 9.578, 5.555], [4.344, 9.494, 0.547], [10.442, 5.841, 7.716], [1.704, 7.089, 9.703], [2.12, 0.333, 7.445], [3.765, 7.841, 7.712], [8.312, 1.963, 4.934], [0.94, 8.767, 0.243], [6.236, 8.434, 7.459], [0.222, 3.482, 11.347], [3.153, 11.09, 2.417], [10.653, 8.129, 9.145], [11.222, 3.224, 8.55], [6.66, 7.823, 5.133], [3.66, 0.615, 5.235], [5.093, 6.618, 1.51], [2.331, 9.832, 5.598], [7.737, 10.956, 3.882], [0.446, 1.714, 1.814], [0.022, 6.311, 0.208], [8.963, 7.013, 4.204], [8.426, 10.831, 9.545], [8.789, 6.016, 0.566], [10.107, 8.176, 1.48], [3.966, 5.366, 8.434], [7.769, 6.485, 6.997], [8.541, 3.77, 6.946], [6.799, 4.91, 10.484], [9.022, 4.414, 4.299], [8.013, 10.726, 1.314]], "P": [[3.889, 6.305, 7.339], [6.568, 7.227, 6.554]], "Si": [[9.076, 3.276, 5.459], [1.312, 7.214, 11.266], [5.294, 8.894, 10.788], [11.033, 9.398, 0.926], [0.049, 0.508, 2.818], [5.55, 5.322, 2.375], [4.805, 9.102, 7.926], [5.596, 4.103, 11.197], [1.921, 11.322, 9.022], [4.474, 10.761, 1.551], [1.118, 8.795, 5.627], [8.306, 5.505, 10.489], [9.985, 9.973, 6.681], [10.182, 6.551, 1.198], [4.108, 6.449, 0.229], [7.443, 7.299, 3.78], [8.834, 0.474, 4.584], [2.856, 3.97, 3.146], [9.944, 5.725, 4.075], [1.276, 2.825, 0.956], [7.215, 10.142, 2.618], [3.092, 11.027, 6.368]]}}, "run_times": ["melt and quench on the learned potential PET-MAD-S 1.6 (with VASP's single points, to correct its pressure), 6 runs (97 to 101 atoms): 6,385 to 9,418 s each on 4 vCPUs (AMD EPYC).", "r²SCAN+rVV10 relaxation in VASP, 6 runs (97 to 101 atoms): 367 to 2,192 s each on 16 vCPUs (AMD EPYC, Intel Xeon).", "r²SCAN response to a field in VASP, 4 runs (97 to 101 atoms): 1,136 to 2,696 s each on 16 vCPUs (AMD EPYC, Intel Xeon).", "r²SCAN response to a field in VASP (again, by damped steps, as the Born charges had missed their sum rule), 2 runs (97 to 100 atoms): 1,419 to 2,078 s each on 16 vCPUs (AMD EPYC, Intel Xeon).", "r²SCAN+rVV10 force constants in VASP, 4 runs (97 to 101 atoms): 908 to 1,862 s each on 16 vCPUs (AMD EPYC, Intel Xeon).", "r²SCAN+rVV10 elastic constants in VASP, 6 runs (97 to 101 atoms): 1,171 to 2,828 s each on 16 vCPUs (AMD EPYC).", "HSE06 levels in VASP, 4 runs (97 to 101 atoms): 108 to 306 s each on 16 vCPUs (AMD EPYC).", "r²SCAN optical spectrum in VASP, 4 runs (97 to 101 atoms): 426 to 684 s each on 16 vCPUs (AMD EPYC)."]}